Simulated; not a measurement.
{"formula": "SrAl2Sb2", "space_group": "R-3m", "property": "relaxed structure and formation energy", "method": {"name": "r²SCAN+rVV10", "program": "dft", "known_error": "On compounds with a large volume per atom in our tests, it missed measured formation enthalpies by 0.06 eV per atom and volumes by 1.7% on average. Its competing phases and elements may have used one too. Put on one zero, their energies agreed within 0.13 meV per atom in nine of ten, but about one magnetic run in fifty ended in another state."}, "notes": ["A learned potential took the relaxation's first steps, and DFT finished it. No distortion of lower symmetry was looked for, except any that an order of spins or orbitals brings, so the crystal may be unstable against one.", "The values with spin–orbit coupling rest on a further run, with no atom moved. All the others leave it out.", "The hull is built from a list of measured and predicted phases of these elements, in the same method. Most of those were relaxed by a learned potential and then loosely by DFT, which in a few left the potential's cell as it was.", "Our list of phases has no other structure of this formula, so none was compared."], "caution": "Some of these results are doubtful; see the notes after them.", "values": {"formation_energy_eV_per_atom": -0.563, "energy_above_hull_meV_per_atom": 36, "cohesive_energy_eV_per_atom": 3.57, "band_gap_eV": 0.1, "gap_is_direct": false, "least_direct_gap_eV": 0.84, "density_g_per_cm3": 4.29, "volume_Å3_per_atom": 29.78, "magnetic_order": "none", "formation_energy_with_spin_orbit_eV_per_atom": -0.562, "band_gap_with_spin_orbit_eV": 0.07, "least_direct_gap_with_spin_orbit_eV": 0.82, "dimensions_of_bonding": 3, "is_polar": false, "nearest_neighbours_Å": {"Al–Al": 2.54, "Al–Sb": 2.73, "Sr–Sb": 3.34}, "neighbours": {"Sr": "6 Sb at 3.34 Å [octahedron, angles 81 to 99°]", "Al": "1 Al at 2.54 Å and 3 Sb at 2.73 Å", "Sb": "3 Al at 2.73 Å and 3 Sr at 3.34 Å"}, "lowest_mixture_of_other_formulas": [{"formula": "Sr3Al2Sb4", "space_group": "C2/c", "share_of_atoms": 0.6, "formation_energy_eV_per_atom": -0.893, "structure_is_by_analogy": true}, {"formula": "AlSb", "space_group": "F-43m", "share_of_atoms": 0.267, "formation_energy_eV_per_atom": -0.238, "structure_is_from": "the Materials Project"}, {"formula": "Al", "share_of_atoms": 0.133}], "energy_above_that_mixture_meV_per_atom": 36}, "structure": {"cell": {"a": 4.362, "c": 27.109}, "sites": [["Sr", "3a", 0, 0, 0], ["Al", "6c", 0, 0, 0.4531], ["Sb", "6c", 0, 0, 0.2523]], "relaxed_in": "r²SCAN+rVV10", "before_relaxation": {"source": "a calculated one from the Alexandria database", "space_group": "R-3m", "cell": {"a": 4.406, "c": 27.396}, "sites": [["Sr", "3a", 0, 0, 0], ["Al", "6c", 0, 0, 0.4532], ["Sb", "6c", 0, 0, 0.2522]]}}, "notes_on_the_results": {"notes": ["With a gap as narrow as this crystal's, r²SCAN+rVV10 can put the wrong valley lowest, as it does in Ge.", "The formation energy is relative to fcc Sr (ferromagnetic in r²SCAN+rVV10, unlike the real metal; the moments lower it by about 8 meV per atom), fcc Al and rhombohedral Sb.", "No moments survive from a start with parallel spins.", "The band gap is indirect, from the zone-boundary point k = (0, 0, 1.5) to the zone-boundary point k = (0, 0.5, 1). The least direct gap lies at the zone-boundary point k = (0, 0, 1.5). Here k is in the reciprocal axes of the conventional cell.", "In r²SCAN+rVV10, a gap as narrow as this crystal's is often half the real one, or less."]}, "run_times": {"relaxation_and_ground_state": ["The learned potential PET-MAD, first guess at the structure, which DFT may not use (5 atoms): 8 s on 4 vCPUs (AMD EPYC).", "r²SCAN+rVV10 single point, 5 runs (5 atoms): from 5 s (100 k-points, light settings) to 6 s (100 k-points, spin-polarised, light settings) on 4 vCPUs (AMD EPYC), summing to 28 s.", "r²SCAN+rVV10 relaxation (5 atoms, 196 k-points, 5 steps): 12 s on 4 vCPUs (AMD EPYC).", "r²SCAN+rVV10 single point with band energies, 2 runs (5 atoms, 196 k-points): 4 s (bands at 9 k-points) and 12 s (bands at 89 k-points) on 4 vCPUs (AMD EPYC).", "r²SCAN+rVV10+SOC single point with band energies (5 atoms, 100 k-points, bands at 7 k-points): 7 s on 4 vCPUs (AMD EPYC).", "Together these used 4.7 vCPU-minutes."]}}